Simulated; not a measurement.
{"material": "amorphous Si₇₉B₂₁ oxynitride with 18% N", "nominal_atomic_percent": {"B": 7.67, "N": 11.43, "O": 52.06, "Si": 28.85}, "how_its_cells_were_made": "The learned potential PET-MAD-S 1.6 cooled 6 melts of about 103 atoms (starting temperature 4200 to 4500 K) at 110 to 120 K/ps, with its pressure corrected to DFT's, to 45% of their starting temperature, and then to 300 K in a few ps. VASP, in r²SCAN+rVV10 without spin, then relaxed each glass's atoms and volume at 0 K. Springs kept the hot anions from pairing. So fast a quench leaves more disorder than a real glass has, and the composition may really crystallise or unmix.", "caution": "Some of these results are doubtful; see the notes after them.", "cell": "Number 6 of 6. One cell's values scatter about the glass's.", "atoms_in_the_cell": {"B": 8, "N": 12, "O": 54, "Si": 30}, "structure": {"method": "A learned potential's quench, last relaxed in r²SCAN+rVV10 by our DFT code.", "cubic_cell_side_angstrom": 11.215, "positions_angstrom": {"B": [[2.61, 10.86, 6.87], [6.86, 7.09, 6.85], [9.53, 1.91, 6.68], [0.94, 10.35, 8.7], [2.18, 3.88, 2.61], [6.23, 4.84, 2.95], [1.48, 7.3, 10.91], [3.56, 3.99, 9.15]], "N": [[7.44, 3.84, 7.99], [10.64, 0.82, 2.89], [2.44, 8.03, 0.11], [1.34, 10.38, 7.3], [6.84, 6.54, 8.16], [2.8, 1.0, 0.28], [4.64, 4.31, 8.18], [8.15, 1.86, 6.26], [0.54, 6.44, 10.37], [10.04, 3.21, 7.2], [9.32, 5.35, 9.23], [4.81, 1.32, 2.3]], "O": [[1.06, 3.1, 2.33], [7.21, 8.19, 2.33], [10.11, 9.32, 6.35], [0.63, 10.48, 0.99], [6.0, 3.77, 2.15], [8.34, 4.51, 5.43], [1.11, 7.07, 4.67], [7.54, 5.2, 3.09], [8.02, 10.47, 5.37], [4.72, 1.78, 7.27], [8.97, 8.33, 4.24], [1.03, 2.21, 4.71], [9.33, 9.93, 2.09], [7.68, 1.02, 2.45], [0.35, 9.25, 3.25], [0.45, 3.74, 10.79], [5.92, 10.25, 2.92], [4.89, 2.68, 0.02], [2.13, 4.86, 3.54], [2.15, 0.75, 2.9], [4.87, 8.1, 1.48], [1.73, 10.52, 9.77], [3.34, 3.62, 1.94], [5.14, 8.06, 4.11], [3.45, 6.18, 5.35], [1.02, 4.79, 5.92], [3.76, 10.53, 7.54], [2.71, 0.56, 5.84], [4.85, 0.59, 9.55], [10.07, 5.29, 3.48], [6.71, 5.25, 10.15], [3.19, 2.67, 9.33], [7.73, 8.1, 6.55], [9.52, 7.42, 1.89], [6.19, 0.93, 4.68], [9.98, 5.32, 0.75], [5.22, 5.49, 3.58], [6.37, 11.13, 7.26], [0.64, 6.71, 2.16], [9.4, 2.72, 9.73], [10.77, 10.34, 8.73], [9.6, 2.39, 1.02], [3.47, 10.13, 1.66], [8.77, 7.29, 10.5], [2.82, 4.93, 9.84], [10.31, 0.77, 6.6], [1.4, 2.48, 7.2], [0.69, 4.7, 8.39], [2.68, 8.04, 2.84], [5.94, 3.6, 5.83], [9.03, 2.93, 3.51], [5.98, 6.52, 5.96], [0.16, 1.23, 10.63], [3.37, 3.2, 5.72]], "Si": [[10.02, 6.16, 10.56], [4.96, 0.35, 7.94], [0.44, 3.8, 7.09], [6.21, 4.93, 8.6], [9.17, 1.72, 2.44], [3.93, 1.67, 10.39], [1.15, 7.83, 3.24], [10.88, 10.41, 2.3], [2.17, 2.07, 5.84], [0.87, 1.72, 3.18], [8.68, 9.03, 5.65], [1.31, 0.2, 11.06], [3.35, 0.48, 1.84], [10.84, 10.55, 7.08], [3.31, 8.54, 1.42], [7.87, 6.31, 9.53], [5.74, 8.66, 2.72], [6.2, 0.61, 3.07], [10.36, 6.1, 2.11], [4.75, 2.91, 1.62], [8.74, 4.47, 3.87], [4.64, 3.27, 6.74], [1.18, 4.87, 9.89], [7.15, 0.49, 5.92], [8.72, 8.54, 2.66], [7.48, 3.46, 6.33], [10.51, 2.56, 10.9], [4.92, 6.58, 4.75], [9.08, 3.8, 8.57], [1.94, 5.68, 4.92]]}}, "density": {"method": "The volume that VASP's r²SCAN+rVV10 gave after the learned potential's quench.", "known_error": "It was 4% from the measured density (root mean square) in 45 oxide glasses and dense films.", "g_per_cm3": 2.31}, "thermal_conductivity": {"method": "Calculated by the harmonic theory of Allen and Feldman, in r²SCAN+rVV10 without spin, by our plane-wave PAW DFT code. That relaxed the cell's atoms again at its volume, to 0.003 eV/Å, and found its force constants by perturbation theory, at 500 eV and Γ. They were interpolated to 4×4×4 wavevectors, with the long-ranged forces of the Born charges. A mode's diffusivity sums its couplings to the others by the heat flux, and we gave that sum's delta function a Gaussian's standard deviation of 1.6 meV, which is four spacings of the lower half of the modes. The modes have Bose–Einstein statistics, and the structure is frozen at every temperature. Anharmonicity, the long free paths of sound waves, any electrons' heat and a film's interfaces are left out.", "known_error": "It usually reads low, and it failed its check on films. For about 55 bulk oxide glasses at room temperature, it gave a median 0.8 of the measured value, and 0.65 to 1.1 for eight in ten. About a quarter of those were measured as diffusivities, which we multiplied by our own heat capacities. For 19 oxide and nitride films the median was 0.8 too, but that range was 0.5 to 1.6, and it predicted the changes between one laboratory's films no better than assuming none. In–Zn and In–Ga–Zn oxides read 0.45 to 0.75, and no oxide of Hf or Zr could be checked. Other temperatures are nearly unchecked, and the cold values can be much lower still, as Si₃N₄'s was at 100 K.", "at_300_k_w_per_m_k": 0.907, "along_x_y_and_z_at_300_k_w_per_m_k": [1.09, 0.771, 0.859], "by_temperature_w_per_m_k": {"100 K": 0.404, "150 K": 0.59, "200 K": 0.727, "250 K": 0.829, "300 K": 0.907, "400 K": 1.01, "500 K": 1.08, "600 K": 1.13}}, "dielectric_response": {"method": "Perturbation theory in r²SCAN+rVV10 by our DFT code, on a shifted 2×2×2 mesh, with the ions' part from the harmonic modes at Γ. One soft mode can dominate that part in a cell.", "known_error": "These weren't themselves checked against measurements. In 356 oxide cells both constants were a median 2% above those of a method in VASP, whose static constant erred by about 25% against measured oxides. That one was 1.6 to 1.8 times too high for five of nine films with much La or Zr, and only 0.4 to 0.6 of the four highest measured constants, those of Nb₂O₅, SrTa₂O₆, LaLuO₃ and a bismuth borate.", "electronic_dielectric_constant": 2.41, "static_dielectric_constant": 4.32, "mean_born_charges_e": {"B": 2.1, "N": -1.95, "O": -1.66, "Si": 3.21}}, "notes_on_the_results": {"caution": ["In this cell, as last relaxed in r²SCAN+rVV10 by our DFT code, boron has only two neighbours within 2 Å at 1 of 8 sites. The learned potential's fast quench often leaves such atoms, which a real glass needn't have. In r²SCAN+rVV10, cells with them typically have a harmonic mode at 1,800 to 2,100 cm⁻¹, which cells without them lack."]}, "run_times": ["r²SCAN+rVV10 relaxation, perturbation theory with a field and Allen–Feldman sums in our DFT code (104 atoms): 611 s on 16 vCPUs (AMD EPYC)."]}